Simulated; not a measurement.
{"formula": "HfS2", "space_group": "R-3m", "property": "self-trapping of a carrier as a small polaron", "of": {"carrier": "hole"}, "method": {"name": "r²SCAN+rVV10 supercell at one k-point, searched from several distortions in PBEsol, with the carrier's self-interaction avoided by taking its energy from an orbital of the distorted, neutral cell and its forces from a run with a twentieth of it", "program": "VASP 6.6.1, with our DFT code for the permittivities", "known_error": "In 34 cases in oxides and halides, of which only three were free holes, it agreed with measurement on whether a carrier traps itself."}, "notes": ["A starting distortion around a single atom was calculated for S, and for no other element.", "The values leave out spin–orbit coupling.", "The remaining notes are on the crystal's structure and ground state.", "The gap in r²SCAN+rVV10 is typically 20 to 30% too narrow, by our tests."], "caution": "The crystal's structure or ground state is in some doubt; see the notes after the results.", "values": {"trapping_energy_eV": 0.0}, "structure": {"cell": {"a": 3.633, "c": 18.021}, "sites": [["Hf", "3a", 0, 0, 0], ["S", "6c", 0, 0, 0.2536]], "relaxed_in": "r²SCAN+rVV10", "starting_structure": "a calculated one from the Alexandria database"}, "ground_state": {"method": "r²SCAN+rVV10", "program": "our DFT code", "energy_above_hull_meV_per_atom": 7, "magnetic_order": "none"}, "notes_on_the_results": {"notes": ["The supercell has 48 atoms, and its images lie 10.3 Å apart. In that cell, at one mean-value k-point, away from Γ, VASP relaxed three starting distortions with PBEsol, in which none bound the hole, and then the likeliest of them with r²SCAN+rVV10. In r²SCAN+rVV10, at that k-point, the undistorted cell's highest filled orbital is 95% on S, counting only what lies within spheres about the atoms.", "No self-trapped hole was found. From the likeliest starting structure it spread too far to count as localised in both functionals, even when the forces that it exerts on the atoms were artificially increased. So the trapping energy is given as 0. A large polaron, wider than the cell, isn't ruled out.", "The remaining notes are on the crystal's structure and ground state.", "The crystal lies 7 meV per atom above another structure of this formula, in space group P-3m1."]}, "run_times": {"this_property": ["Our DFT code, r²SCAN single point, 2 runs (3 atoms): 3 s (196 k-points) and 4 s (500 k-points) on 4 vCPUs (AMD EPYC).", "Our DFT code, r²SCAN single point with band energies, 2 runs (3 atoms, 196 k-points): 5 s (bands at 16 k-points) and 6 s (bands at 99 k-points) on 4 vCPUs (AMD EPYC).", "Our DFT code, r²SCAN DFPT Γ-point phonons, permittivity and Born charges with their ground state (3 atoms, 242 k-points, further k-points of its own for the field's response): 21 s on 4 vCPUs (AMD EPYC).", "pydefect, finite-size charge corrections, 4 runs: 2 to 3 s each on 4 vCPUs, summing to 9 s."]}}